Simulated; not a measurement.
{"material": "ZrGa on BeTe(001)", "family": "metallic compounds on III–V and II–VI semiconductors", "design": {"semiconductor": "BeTe", "face": "(001)", "contact": "ZrGa"}, "name": "ZrGa on BeTe(001)", "semiconductor": "BeTe", "semiconductor_face": "(001)", "contact": "ZrGa", "contact_structure": "relaxed from COD 1522708", "contact_space_group": "I4_1/amd", "spin": "none, so any magnetic order is left out", "terminating_element": null, "segregated_element": null, "method": "Periodic cells of alternating semiconductor and contact, each with two interfaces and its own orientation of the contact, which takes the strain. The learned potential PET-MAD chose each cell's endings and arrangement. Our DFT code then relaxed all but the semiconductor's middle in r²SCAN (PAW, 480 eV). A barrier joins r²SCAN's Fermi level to the bulk's HSE06 band edges through the electrostatic potential in that middle, with spin–orbit coupling in the valence edge. It and the interface energy are means of the cell's two interfaces. The interface energy is against the bulk semiconductor and the strained contact, whose strain energy is the learned potential's, at the chemical potentials given, which are in the middle of any range that is left free, and against the pure element for any added atoms. That with no reservoir has each cell at the potentials that favour it least, of those that the two crystals allow. A relaxation has settled once its forces are under 0.12 eV/Å and the next step promises under 0.03 eV, or once they are under 0.35 eV/Å and two steps have gained under 0.03 eV.", "check_against_measurements": {"summary": "This method failed its comparison with measurements on such contacts. Against 47 published barriers of cleanly laid contacts on III–V crystals, nearly all pure metals and two on an antimony-covered face, it was 0.30 eV off (root mean square), and 0.19 eV too low on average. The difference between two contacts on one crystal was 0.22 eV off, which is worse than the 0.17 eV of predicting none, though the difference between two semiconductors under one metal did beat that. These compounds, the ordered alloys and interface energies are unchecked. So these values are this method's, and aren't known to be a real contact's.", "properties": {}}, "notes": ["with one cell, the barrier is that of the arrangement found, and another search could give a different one", "every interface is clean and at 0 K; the search lets the outer 3 to 4 Å of each crystal mix, which for a reactive metal can take up most or all of the contact, as that may be only 11 Å thick", "the search is short and can miss the lowest arrangement, and the barriers have no image lowering or band bending", "the k-mesh is shifted to leave out the zone's centre, so states at a band's very edge aren't sampled; a negative barrier means that the Fermi level lies in the band, and its size is rough", "VASP supplied the band edges' small steps from the k-mesh to the true extrema, and the spin–orbit shift", "the comparison with measurements above has no II–VI crystal; in a separate one, electron barriers on ZnS, ZnTe and CdTe were nearly 0.4 eV too low"], "caution": "Some of these results are doubtful; see the notes after them.", "electron_barrier_eV": 1.94, "hole_barrier_eV": 0.47, "hse06_band_gap_eV": 2.41, "interface_energy_J_per_m2": 0.09, "interface_energy_with_no_reservoir_J_per_m2": 0.32, "values_are": "means over the cells", "cells_without_a_result": 0, "barrier_standard_error_eV": 0.14, "barrier_standard_error_is": "from the 0.14 eV by which such a contact's cells usually scatter", "chemical_potentials_against_the_elements_eV": {"Be": -0.47, "Te": -0.47, "Zr": -0.73, "Ga": -0.73}, "cells": [{"contact_face": "(001)", "contact_strains_percent": [3.3, 3.3], "area_angstrom2": 64.1, "formula": "Be32Ga32Te36Zr32", "electron_barrier_eV": 1.94, "hole_barrier_eV": 0.47, "interface_energy_J_per_m2": 0.09, "k_mesh": [4, 4, 1], "largest_force_eV_per_angstrom": 0.028, "relaxation_settled": true, "thickest_mixed_layer_angstrom": 0.0, "contact_atoms": 64, "contact_atoms_over_3.6_angstrom_from_the_semiconductors": 48, "structure_from_the_learned_potential": {"lattice_angstrom": [[8.005, 0.0, 0.0], [0.0, 8.005, 0.0], [-4.02, 0.025, 45.242]], "species": ["Zr", "Zr", "Zr", "Zr", "Ga", "Ga", "Ga", "Ga", "Ga", "Ga", "Ga", "Ga", "Zr", "Zr", "Zr", "Zr", "Te", "Te", "Te", "Te", "Be", "Be", "Be", "Be", "Te", "Te", "Te", "Te", "Be", "Be", "Be", "Be", "Te", "Te", "Te", "Te", "Be", "Be", "Be", "Be", "Te", "Te", "Te", "Te", "Be", "Be", "Be", "Be", "Te", "Te", "Te", "Te", "Be", "Be", "Be", "Be", "Te", "Te", "Te", "Te", "Be", "Be", "Be", "Be", "Te", "Te", "Te", "Te", "Be", "Be", "Be", "Be", "Te", "Te", "Te", "Te", "Be", "Be", "Be", "Be", "Te", "Te", "Te", "Te", "Zr", "Zr", "Zr", "Zr", "Ga", "Ga", "Ga", "Ga", "Ga", "Ga", "Ga", "Ga", "Zr", "Zr", "Zr", "Zr", "Zr", "Zr", "Zr", "Zr", "Ga", "Ga", "Ga", "Ga", "Ga", "Ga", "Ga", "Ga", "Zr", "Zr", "Zr", "Zr", "Zr", "Zr", "Zr", "Zr", "Ga", "Ga", "Ga", "Ga", "Ga", "Ga", "Ga", "Ga", "Zr", "Zr", "Zr", "Zr"], "cartesian_positions_angstrom": [[8.012, 1.997, -16.413], [8.012, 6.0, -16.413], [4.01, 6.0, -16.413], [4.01, 1.998, -16.413], [6.01, 4.0, -15.865], [2.007, 8.003, -15.865], [2.007, 4.0, -15.865], [6.01, 8.003, -15.865], [6.015, 1.998, -14.218], [2.013, 6.0, -14.218], [2.013, 1.998, -14.218], [6.015, 6.0, -14.218], [4.011, 4.002, -13.546], [0.009, 8.004, -13.546], [4.011, 8.004, -13.546], [8.014, 4.002, -13.546], [4.007, 6.005, -11.325], [8.009, 2.003, -11.325], [8.009, 6.005, -11.325], [4.007, 2.003, -11.324], [6.006, 6.006, -9.916], [2.004, 6.006, -9.916], [2.004, 2.004, -9.915], [6.006, 2.003, -9.915], [6.006, 8.005, -8.495], [6.006, 4.005, -8.495], [2.004, 0.001, -8.494], [2.004, 4.005, -8.495], [0.002, 0.002, -7.078], [8.006, 4.004, -7.079], [4.004, 0.002, -7.078], [4.004, 4.004, -7.079], [4.004, 6.004, -5.662], [4.004, 2.002, -5.661], [0.001, 6.004, -5.662], [0.001, 2.002, -5.661], [6.004, 2.001, -4.245], [6.004, 6.004, -4.245], [2.001, 2.001, -4.245], [2.001, 6.004, -4.245], [6.004, 4.002, -2.83], [6.004, 8.005, -2.83], [2.001, 4.002, -2.83], [2.001, 8.005, -2.83], [0.0, 0.0, -1.415], [0.0, 4.002, -1.415], [4.002, 0.0, -1.415], [4.002, 4.002, -1.415], [0.0, 2.001, 0.0], [0.0, 6.004, 0.0], [4.002, 2.001, 0.0], [4.002, 6.004, 0.0], [2.001, 6.004, 1.415], [2.001, 2.001, 1.415], [6.004, 6.004, 1.415], [6.004, 2.001, 1.415], [2.001, 8.005, 2.83], [2.001, 4.002, 2.83], [6.004, 8.005, 2.83], [6.004, 4.002, 2.83], [4.002, 4.002, 4.245], [4.002, 0.0, 4.245], [8.005, 4.002, 4.245], [8.005, 0.0, 4.245], [4.002, 6.002, 5.66], [4.001, 2.0, 5.66], [-0.001, 6.002, 5.66], [-0.001, 2.0, 5.66], [1.999, 2.001, 7.079], [6.002, 2.0, 7.078], [6.002, 6.003, 7.079], [2.0, 6.003, 7.078], [1.999, 4.0, 8.492], [6.002, -0.002, 8.493], [6.002, 4.0, 8.492], [1.998, -0.003, 8.492], [3.999, 3.999, 9.914], [3.999, -0.004, 9.914], [8.002, -0.004, 9.915], [-0.003, 3.998, 9.915], [3.995, 1.995, 11.322], [7.998, 5.998, 11.322], [3.995, 5.998, 11.322], [7.998, 1.995, 11.322], [5.996, 2.008, 13.543], [5.996, 6.011, 13.543], [1.994, 2.008, 13.543], [1.994, 6.011, 13.543], [3.996, 0.006, 14.216], [7.999, 0.006, 14.216], [3.996, 4.008, 14.216], [7.999, 4.008, 14.216], [1.996, 4.012, 15.862], [1.996, 0.009, 15.862], [5.998, 0.009, 15.862], [5.998, 4.012, 15.862], [8.0, 2.01, 16.414], [3.997, 2.01, 16.414], [-0.005, 6.012, 16.414], [3.997, 6.012, 16.414], [5.999, 4.018, 18.654], [5.999, 0.016, 18.654], [1.996, 4.018, 18.654], [1.996, 0.016, 18.654], [3.998, 6.02, 19.249], [3.998, 2.018, 19.249], [-0.004, 6.02, 19.249], [-0.004, 2.018, 19.249], [3.997, 4.02, 20.907], [3.997, 0.017, 20.907], [-0.005, 4.02, 20.907], [-0.005, 0.017, 20.907], [5.999, 6.02, 21.522], [5.999, 2.017, 21.522], [1.996, 6.02, 21.522], [1.996, 2.017, 21.522], [3.994, 0.014, 23.719], [3.994, 4.017, 23.719], [-0.008, 0.014, 23.719], [-0.008, 4.017, 23.719], [1.993, 6.02, 24.334], [1.993, 2.017, 24.334], [5.995, 6.02, 24.334], [5.995, 2.017, 24.334], [3.995, 6.022, 25.992], [3.995, 2.019, 25.992], [-0.008, 6.022, 25.992], [-0.008, 2.019, 25.992], [1.994, 0.017, 26.586], [1.994, 4.02, 26.586], [5.996, 0.017, 26.586], [5.996, 4.02, 26.586]]}, "structure_relaxed_in_r2scan": {"lattice_angstrom": [[8.005, 0.0, 0.0], [0.0, 8.005, 0.0], [-4.017, 0.016, 45.233]], "species": ["Zr", "Zr", "Zr", "Zr", "Ga", "Ga", "Ga", "Ga", "Ga", "Ga", "Ga", "Ga", "Zr", "Zr", "Zr", "Zr", "Te", "Te", "Te", "Te", "Be", "Be", "Be", "Be", "Te", "Te", "Te", "Te", "Be", "Be", "Be", "Be", "Te", "Te", "Te", "Te", "Be", "Be", "Be", "Be", "Te", "Te", "Te", "Te", "Be", "Be", "Be", "Be", "Te", "Te", "Te", "Te", "Be", "Be", "Be", "Be", "Te", "Te", "Te", "Te", "Be", "Be", "Be", "Be", "Te", "Te", "Te", "Te", "Be", "Be", "Be", "Be", "Te", "Te", "Te", "Te", "Be", "Be", "Be", "Be", "Te", "Te", "Te", "Te", "Zr", "Zr", "Zr", "Zr", "Ga", "Ga", "Ga", "Ga", "Ga", "Ga", "Ga", "Ga", "Zr", "Zr", "Zr", "Zr", "Zr", "Zr", "Zr", "Zr", "Ga", "Ga", "Ga", "Ga", "Ga", "Ga", "Ga", "Ga", "Zr", "Zr", "Zr", "Zr", "Zr", "Zr", "Zr", "Zr", "Ga", "Ga", "Ga", "Ga", "Ga", "Ga", "Ga", "Ga", "Zr", "Zr", "Zr", "Zr"], "cartesian_positions_angstrom": [[8.014, 2.001, -16.422], [8.014, 6.004, -16.422], [4.012, 6.004, -16.422], [4.012, 2.001, -16.422], [6.013, 4.003, -15.845], [2.01, 8.005, -15.845], [2.01, 4.003, -15.845], [6.013, 8.005, -15.845], [6.012, 2.001, -14.223], [2.01, 6.004, -14.223], [2.01, 2.001, -14.223], [6.012, 6.004, -14.223], [4.011, 4.003, -13.554], [0.009, 8.006, -13.554], [4.011, 8.006, -13.554], [8.013, 4.003, -13.554], [4.008, 6.005, -11.331], [8.011, 2.002, -11.331], [8.011, 6.005, -11.331], [4.008, 2.002, -11.331], [6.009, 6.006, -9.911], [2.007, 6.005, -9.911], [2.007, 2.002, -9.911], [6.009, 2.003, -9.911], [6.007, 8.006, -8.496], [6.007, 4.004, -8.497], [2.005, 0.001, -8.496], [2.005, 4.004, -8.497], [0.003, 0.001, -7.077], [8.008, 4.003, -7.078], [4.006, 0.001, -7.077], [4.005, 4.003, -7.078], [4.003, 6.004, -5.663], [4.003, 2.003, -5.663], [0.001, 6.004, -5.663], [0.001, 2.002, -5.663], [6.004, 2.001, -4.245], [6.004, 6.004, -4.245], [2.001, 2.001, -4.245], [2.001, 6.004, -4.245], [6.004, 4.002, -2.83], [6.004, 8.005, -2.83], [2.001, 4.002, -2.83], [2.001, 8.005, -2.83], [0.0, 0.0, -1.415], [0.0, 4.002, -1.415], [4.002, 0.0, -1.415], [4.002, 4.002, -1.415], [0.0, 2.001, 0.0], [0.0, 6.004, 0.0], [4.002, 2.001, 0.0], [4.002, 6.004, 0.0], [2.001, 6.004, 1.415], [2.001, 2.001, 1.415], [6.004, 6.004, 1.415], [6.004, 2.001, 1.415], [2.001, 8.005, 2.83], [2.001, 4.002, 2.83], [6.004, 8.005, 2.83], [6.004, 4.002, 2.83], [4.002, 4.002, 4.245], [4.002, 0.0, 4.245], [8.005, 4.002, 4.245], [8.005, 0.0, 4.245], [4.003, 6.004, 5.664], [4.002, 2.001, 5.663], [-0.0, 6.004, 5.664], [0.0, 2.001, 5.664], [2.001, 2.001, 7.079], [6.003, 2.001, 7.079], [6.003, 6.004, 7.079], [2.001, 6.004, 7.079], [1.999, 4.003, 8.498], [6.001, 0.001, 8.498], [6.001, 4.003, 8.498], [1.999, 0.0, 8.498], [4.0, 4.003, 9.912], [4.0, 0.0, 9.913], [8.002, 0.001, 9.913], [-0.003, 4.003, 9.913], [3.998, 2.002, 11.334], [8.001, 6.005, 11.334], [3.998, 6.005, 11.334], [8.001, 2.002, 11.334], [5.999, 2.009, 13.556], [5.999, 6.011, 13.556], [1.996, 2.009, 13.556], [1.996, 6.011, 13.556], [3.998, 0.007, 14.226], [8.0, 0.007, 14.226], [3.998, 4.01, 14.226], [8.0, 4.01, 14.226], [1.997, 4.011, 15.847], [1.997, 0.008, 15.847], [5.999, 0.008, 15.847], [5.999, 4.011, 15.847], [8.0, 2.01, 16.424], [3.998, 2.01, 16.424], [-0.005, 6.012, 16.424], [3.998, 6.012, 16.424], [5.998, 4.015, 18.645], [5.998, 0.013, 18.645], [1.996, 4.015, 18.645], [1.996, 0.013, 18.645], [3.997, 6.017, 19.267], [3.997, 2.015, 19.267], [-0.005, 6.017, 19.267], [-0.005, 2.015, 19.267], [3.997, 4.016, 20.892], [3.997, 0.014, 20.892], [-0.006, 4.016, 20.892], [-0.006, 0.014, 20.892], [5.998, 6.017, 21.518], [5.998, 2.015, 21.518], [1.996, 6.017, 21.518], [1.996, 2.015, 21.518], [3.996, 0.016, 23.72], [3.996, 4.018, 23.72], [-0.006, 0.016, 23.72], [-0.006, 4.018, 23.72], [1.995, 6.019, 24.344], [1.995, 2.017, 24.344], [5.997, 6.019, 24.344], [5.997, 2.017, 24.344], [3.996, 6.019, 25.97], [3.996, 2.016, 25.97], [-0.006, 6.019, 25.97], [-0.006, 2.016, 25.97], [1.994, 0.015, 26.592], [1.994, 4.018, 26.592], [5.997, 0.015, 26.592], [5.997, 4.018, 26.592]]}}], "notes_on_the_results": {"notes": ["in cell 1 the two interfaces together are rich in the semiconductor's anions, as the search could choose among a face's endings and add atoms; a real contact with fewer to draw on could have another barrier", "the search could add or remove atoms at the chemical potentials given, as if from a reservoir, and the interface energy includes what that gained; had the two crystals been their only source, with pure elements left over, the same cells would give 0.32 J/m², or less if those elements reacted in turn"]}, "run_times": ["structure search with the learned potential PET-MAD, 2 runs (132 to 167 atoms): 714 to 785 s each on 16 vCPUs (AMD EPYC).", "r²SCAN relaxation in our DFT code (132 atoms): 136 s on 16 vCPUs (AMD EPYC).", "r²SCAN single point in our DFT code (132 atoms): 757 s on 16 vCPUs (AMD EPYC)."]}